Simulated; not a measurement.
{"formula": "Sn2SbTe", "space_group": "R3m", "property": "one free layer's structure and bands, and the energy to peel it off the crystal", "method": {"name": "r²SCAN+rVV10", "program": "dft", "known_error": "In our tests its exfoliation energies lay within the wide scatter of measurements for three crystals and 35% under the one measurement for a fourth, and of gapless layers only graphene has been compared, whose work function it put 0.3 eV too low."}, "notes": ["Energies are for each Å² that the layer has in the crystal.", "The layer is polar, so its work functions are for its lower face and then its upper one, by the heights in its structure.", "The layer's values leave out spin–orbit coupling.", "The layer was relaxed with about 14 Å of vacuum between its images, keeping its symmetry, and wasn't tested for distortions or unstable vibrations. Its cell is converged to about 0.3% by its stress, with any steps made between relaxations in fixed cells.", "The space group and the ground state are the bulk crystal's, as are the sizes of the errors in the later notes, though their warnings about the method hold for the layer too."], "caution": "Some of these results are doubtful; see the notes after them.", "structure": {"free_layer": {"layer_group_in_its_standard_setting": "p3m1", "cell": {"a": 4.17, "b": 4.17, "gamma": 120.0}, "columns": ["element", "x", "y", "height_Å"], "atoms": [["Sn", 0.3333, 0.6667, -2.749], ["Sn", 0.0, 0.0, 1.087], ["Sb", 0.6667, 0.3333, -1.121], ["Te", 0.3333, 0.6667, 2.749]], "relaxed_in": "r²SCAN+rVV10"}, "bulk_crystal": {"cell": {"a": 4.239, "c": 23.912}, "sites": [["Sn", "3a", 0, 0, 0], ["Sn", "3a", 0, 0, 0.1808], ["Sb", "3a", 0, 0, 0.5812], ["Te", "3a", 0, 0, 0.406]], "relaxed_in": "r²SCAN+rVV10", "starting_structure": "a calculated one from the Alexandria database"}}, "values": {"exfoliation_energy_meV_per_Å2": 31.8, "exfoliation_energy_meV_per_atom": 124, "exfoliation_energy_from_a_better_stacking_meV_per_Å2": 41.5, "layer_band_gap_eV": 0.0, "layer_states_at_fermi_level_per_eV_per_atom": 0.81, "layer_work_function_eV": [4.97, 5.07], "layer_step_in_vacuum_level_eV": 0.09, "layer_magnetic_order": "none", "layer_thickness_between_outermost_nuclei_Å": 5.5, "layer_strain_when_freed_percent": -1.6, "layer_spacing_in_the_crystal_Å": 7.97, "shortest_contact_between_layers_Å": 3.56}, "ground_state": {"method": "r²SCAN+rVV10", "program": "dft", "energy_above_hull_meV_per_atom": 84, "magnetic_order": "none"}, "notes_on_the_results": {"notes": ["By an estimate from runs of rigid layers, the crystal would gain 9.8 meV/Å² by sliding its layers to another stacking.", "The shortest contact between the crystal's layers is Sn–Te, which may be partly a chemical bond, unlike those in the van der Waals crystals of our tests."]}, "run_times": {"this_property": ["r²SCAN+rVV10 single point, 9 runs (4 atoms): from 17 s (169 k-points, cell with vacuum) to 86 s (1,521 k-points) on 4 vCPUs (Intel Xeon), summing to 7.2 min.", "r²SCAN+rVV10 single point, 10 runs (4 atoms, 1,521 k-points): 30 to 84 s each on 16 vCPUs (Intel Xeon), summing to 7.4 min.", "r²SCAN+rVV10 relaxation in a fixed cell, 4 runs (4 atoms, 169 k-points, cell with vacuum): from 20 s (5 steps) to 31 s (7 steps) on 4 vCPUs (Intel Xeon), summing to 1.7 min.", "r²SCAN+rVV10 single point with band energies (4 atoms, 169 k-points, bands at 115 k-points, cell with vacuum): 10 s on 16 vCPUs (Intel Xeon).", "Together these used 2.6 vCPU-hours."]}}